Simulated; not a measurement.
{"formula": "BaO", "space_group": "Fm-3m", "property": "refractive index and optical absorption", "method": {"name": "r²SCAN+rVV10 by independent particles, moved to HSE06's gap, without excitons, local fields, phonons or spin–orbit coupling", "program": "dft", "known_error": "In our tests on 54 crystals with direct gaps over 1.2 eV, it missed the refractive index measured below the gap by 3% on average, while Abbe numbers were about a quarter too high, and absorption near the edge was often only half the measured."}, "notes": ["The onsets share the error of HSE06's gap. In our tests on 150 semiconductors to which it gave 1 to 4 eV, HSE06 missed the measured gap by 0.3 eV on average, and was up to about 1 eV too narrow in ionic ones.", "The remaining notes are on the crystal's structure and ground state.", "The gap in r²SCAN+rVV10 is typically 20 to 30% too narrow, by our tests."], "caution": "The crystal's structure or ground state is in some doubt; see the notes after the results.", "structure": {"cell": {"a": 5.518}, "sites": [["Ba", "4a", 0, 0, 0], ["O", "4b", 0.5, 0.5, 0.5]], "relaxed_in": "r²SCAN+rVV10", "starting_structure": "a calculated one from the Alexandria database"}, "values": {"refractive_index_at_long_wavelengths": 1.93, "electronic_permittivity": 3.71, "refractive_index_at_589_nm": 1.97, "abbe_number": 26, "onset_of_direct_absorption_at_1_per_μm_eV": 3.54, "onset_above_band_gap_eV": 0.26, "onset_of_direct_absorption_at_10_per_μm_eV": 5.11, "direct_absorption_at_589_nm_per_μm": 0, "efficiency_of_an_ideal_solar_cell_0.5_μm_thick_by_direct_absorption_percent": 1.0}, "measured": ["The measured electronic permittivity is 3.83 (quoted on the web site homepages.ucl.ac.uk).", "Measured: electronic permittivity 3.9 (square of refractive index).", "Measured: electronic permittivity 4 (298 K).", "Measured: electronic permittivity 3.9 (from n squared).", "Measured: refractive index 1.98 (rock-salt, at 589 nm).", "Measured: refractive index 1.98 (at 589.3 nm, 293 K).", "Measured: refractive index 1.883 (long-wavelength limit, n infinity)."], "ground_state": {"method": "r²SCAN+rVV10", "program": "dft", "energy_above_hull_meV_per_atom": 0, "magnetic_order": "none"}, "notes_on_the_results": {"notes": ["Every transition is moved up by 1.00 eV, which makes the least direct gap 3.27 eV, as in HSE06. That is also its band gap.", "The transition across r²SCAN+rVV10's least direct gap, at X, is forbidden or nearly so: its Kane energy 2|p|²/m is under 0.01 eV. No transition at that point up to 3.0 eV higher has a mean Kane energy of 1 eV.", "Up to 10 eV, the mean ε₂, smoothed by 0.1 eV, has peaks of 4.7 at 8.1 eV and 6.7 at 9.4 eV.", "The remaining notes are on the crystal's structure and ground state.", "The crystal's relaxation moved far from the starting structure.", "The crystal's relaxation began in space group P4_2/mnm with 8 atoms in the primitive cell, and ended within 0.03 Å of the higher symmetry of space group Fm-3m."]}, "run_times": {"this_property": ["HSE06 single point with band energies (2 atoms, 6×6×6 k-mesh, bands at 1 k-point): 8 s on 16 vCPUs (AMD EPYC).", "r²SCAN+rVV10 single point with independent-particle optics (2 atoms, 7×7×7 k-mesh, 22 bands, k·p interpolation between the k-points): 10 s on 4 vCPUs (AMD EPYC).", "r²SCAN+rVV10 single point with independent-particle optics (2 atoms, 7×7×7 k-mesh, 1 k-point for the optics, 10 empty bands): 4 s on 4 vCPUs (AMD EPYC).", "Together these used 3.1 vCPU-minutes."]}}